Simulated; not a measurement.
{"property": "core-level binding energies and their shifts (XPS)", "surface": "amorphous HfO₂ with 6.7 OH per nm²", "species": "WF6 (tungsten hexafluoride), adsorbed whole. Its W is bonded to 1 O of the surface; 2 of its F are each bonded to 1 Hf of the surface. It accepts 1 hydrogen bond. Within the slab 2 Hf–O and 1 O–H bonds opened and 1 Hf–O and 1 O–H bonds formed.", "structure_from": "r²SCAN+rVV10 in our DFT code relaxed it, after a search with a learned potential. It's the lowest structure found in which the adsorbate stays whole, and its reactions, which may lead lower, weren't searched for. In that functional it lies at -2.47 eV from the clean slab and the free adsorbate.", "series": ["Core levels after adsorption of compounds of W on amorphous HfO₂ with 6.7 OH per nm², changing the ligands", "Core levels after adsorption of the compounds MF6 on amorphous HfO₂ with 6.7 OH per nm², changing the central atom M", "Core levels after adsorption of WF6 on hydroxylated amorphous oxides, changing the oxide", "Core levels after adsorption of WF6 on hydroxylated HfO₂, changing its form and face", "Core levels after adsorption of WF6 on amorphous HfO₂, changing how the surface is ended"], "slab": "The slab was cut from a glass that the learned potential PET-MAD-S 1.6 quenched from the melt, and that r²SCAN+rVV10 relaxed to zero stress. Its lower part is held, and carries three split water molecules. That potential placed the water, and annealed the slab, and r²SCAN+rVV10 then chose among several forms. Here its cell has 63 O, 28 Hf, 14 H, W and 6 F in all, on 1.19 nm², which makes 0.84 of the added species per nm². This is one patch of 1.2 nm² of one glass, whose sites differ from each other and from other patches'.", "definition": "A binding energy is the energy that takes one electron out of that atom's core shell, with the other electrons relaxed and the nuclei held, as in the main line of an X-ray photoelectron spectrum (XPS). It counts from the clean face's vacuum level, with the substrate's own lines held where they are on the clean face, as spectra are aligned in practice. A measured spectrum counts from the sample's Fermi level, and so lies several eV lower, so it's the distances between the lines here, the substrate's included, that compare with one. A shift is this line less the other, so that a positive one is a higher binding energy. Its initial-state part is the change in the depth of the shell's Kohn–Sham level without a hole, and its final-state part is the rest, which is negative where the hole is better screened. Satellites, multiplets and vibrations are left out.", "method": "Plane-wave PAW DFT in VASP 6.6.1, in r²SCAN, HSE06 and PBEsol, all on that one structure, with a cutoff of 450 eV, real-space projectors, Gaussian smearing of 0.05 eV, the Γ point, and the Coulomb kernel cut off across the vacuum. The PAW files are O, Hf_sv_GW, H, W_sv_GW and F. Each energy is the difference of two self-consistent total energies, with and without the hole (ΔSCF). The hole is spherical and has no spin, and the rest of the core is frozen. The runs have no spin. The electron leaves the slab. Our own classical correction turns the thin slab, with a hole in every cell, into a thick solid with one hole. It treats the hole as a charge in a layered dielectric (after Komsa and Pasquarello, Phys. Rev. Lett. 110, 095505, 2013), whose permittivity is the slab's own answer to a field in r²SCAN. With a hole the bands' fillings are held, with few or no empty bands, so VASP's warnings of too few bands and of their order are expected. The energy is minimised until a step gains under 3 meV, or for at most 16 steps (twice, if those still gain over 30), in PBEsol from the ground state's orbitals, and then in each other functional from the last one's. That aims at the state which grows out of the ground state, though where the hole pulls an empty level down, electrons can drift into it. Charges are Bader's, from critic2, and count the hole's own. They're only a rough guide to a shift, since a hole makes its atom's basin swell, and the border between two atoms of one element moves easily. So a species' gain of Bader electrons overstates what the hole draws from the slab, most of all where its atom is bonded to the surface. A bond here is a distance within about 0.4 Å of the sum of two covalent radii.", "scale": "The calculation gives only differences, so each functional is made to match one measured line of each element, which no shift depends on: W 4f7/2 at 31.4 eV from the Fermi level in tungsten (as given by the X-Ray Data Booklet), with HSE06 made to match r²SCAN on a smaller cell of it; F 1s at 694.31 eV in HF gas (as given by Beach, 1985); Hf 4f7/2 at 14.2 eV from the Fermi level in hafnium (as given by the X-Ray Data Booklet), with HSE06 made to match r²SCAN on HfCl4 gas instead; O 1s at 539.9 eV in H2O gas (as given by Ozaki et al., 2016). ", "known_errors": "Our lab check was on OH, water and small molecules on oxides, half of them on TiO₂. r²SCAN missed 14 measured shifts between two lines of one element in one sample by 0.30 eV on average, or 11% of their mean size (HSE06 by 0.31 eV and PBEsol by 0.29 eV), and by 1.1 at most, and had the right sign in 14 of the 14 of 0.2 eV or more. It missed 4 distances between lines of unlike elements by 0.34 eV on average, or 0.16% (HSE06 by 0.26 eV and PBEsol by 0.53 eV), and by 0.5 at most. That met our own marks. It had no case like this one, with such a species on this sort of substrate, so these values' errors may be larger. A transition metal's own line in a compound is less sure: r²SCAN missed 6 measured shifts of Ti, Cr, Fe and Co between gases by 0.45 eV on average, or 18% (HSE06 by 0.30 eV). The scale of W and Hf is set in a metallic crystal, and carries over to other materials less well. On such scales r²SCAN's binding energies of gases were off from measurements by -0.1 to +0.1 eV for Sn, -1.2 to -0.3 eV for Ti, -1.1 to -0.3 eV for Cr, +0.3 to +0.4 eV for Fe and +0.2 to +0.9 eV for Co (at most 0.3%), and no other element was tested. A distance between such a line and another element's has that error too, and shifts between like compounds should be surer. On the molecules by which we chose the PAW files, r²SCAN's shifts differed on average from those of all-electron PySCF, whose whole core relaxes, by 0.07 eV for W (1%; 4 molecules; 0.03 eV in the final-state part alone), 0.03 eV for F (3%; 8 molecules; 0.01 eV in the final-state part alone), 0.04 eV for Hf (2%; 3 molecules; 0.25 eV in the final-state part alone) and 0.03 eV for O (2%; 8 molecules; 0.05 eV in the final-state part alone). In tests on a few insulators and semiconductors, a line moved by 0.03 eV on average and 0.16 at most with the holes twice as far apart, at the same coverage (21 holes, in PBEsol); by 0.03 eV on average and 0.10 at most with a thicker slab (9 holes, in PBEsol); by 0.01 eV on average and 0.08 at most with a finer k-mesh (15 holes, in PBEsol); by 0.03 eV on average and 0.13 at most with a cutoff of 600 eV and exact projectors (9 holes, in r²SCAN). Between our thin slabs of one compound, the distance of the substrate's own lines from each other varies by up to about 0.4 eV (0.7 in SrTiO₃). No shift of a surface species from a free molecule was checked against measurements, and such a one also has the error of the face's vacuum level. The lines are for this coverage, and include the field of the species in the other cells. In three PBEsol tests outside metals, a quarter of the coverage moved a line by 0.14 to 0.37 eV, or 14 to 27% of the species' change to the vacuum level. A line also depends on its structure: bonds 0.02 Å shorter moved one molecule's Hf 4f by 0.22 eV.", "not_calculated": "The lines of 1 further sort of atom in or beside the species.", "substrate": {"about": "Its own lines are of a hole on one atom near the clean slab's middle, which is only 6 Å under its outermost atoms, moved by their initial-state shifts to the mean of that element's atoms there.", "binding_energy_eV": {"Hf 4f7/2": {"r²SCAN": 20.53, "HSE06": 20.5, "PBEsol": 20.19}, "O 1s": {"r²SCAN": 534.35, "HSE06": 534.35, "PBEsol": 534.51}}, "standard_deviation_of_those_atoms'_levels_in_r²SCAN_eV": {"Hf": 0.2, "O": 0.3}, "electronic_permittivity_in_the_slab's_middle_in_r²SCAN": 4.4, "change_of_the_vacuum_level_from_the_clean_face's_in_r²SCAN_eV": 0.43}, "lines": [{"line": "W 4f7/2", "atom": "W1", "which_is": "W in WF6, bonded to 6 F, and to O of the surface", "atoms_like_it_with_itself": 1, "bond_lengths_ang": {"F": [1.86, 1.87, 1.89, 1.91, 2.05, 2.11], "surface O": [1.77]}, "height_over_the_clean_face's_outermost_heavy_atom_ang": 0.2, "doubt": "Its energy was slow to settle, probably as electrons drifted into a level that the hole pulls down. So every functional's value may include some or all of that transfer, and a measured line may be split, or lie higher. The functionals differ by over 1 eV, which is far more than usual.", "binding_energy_eV": {"r²SCAN": 41.91, "HSE06": 42.47, "PBEsol": 41.3}, "shifts": [{"from": "free WF6's W bonded to 6 F", "eV": {"r²SCAN": -3.96, "HSE06": -3.98, "PBEsol": -3.88}, "initial-state_part_in_r²SCAN_eV": -2.14, "final-state_part_in_r²SCAN_eV": -1.82}], "in_r²SCAN": {"bader_charge_without_and_with_the_hole_e": [3.31, 3.14], "species'_gain_of_bader_electrons_with_the_hole": 0.52, "correction_for_the_hole's_images_already_included_eV": 2.8}}, {"line": "F 1s", "atom": "F2", "which_is": "F in WF6, bonded to W, and to Hf of the surface", "atoms_like_it_with_itself": 2, "bond_lengths_ang": {"W": [2.11], "surface Hf": [2.14]}, "height_over_the_clean_face's_outermost_heavy_atom_ang": -1.9, "binding_energy_eV": {"r²SCAN": 689.83, "HSE06": 689.84, "PBEsol": 689.75}, "shifts": [{"from": "free WF6's F bonded to W", "eV": {"r²SCAN": -3.56, "HSE06": -3.61, "PBEsol": -3.59}, "initial-state_part_in_r²SCAN_eV": -2.31, "final-state_part_in_r²SCAN_eV": -1.25}], "in_r²SCAN": {"bader_charge_without_and_with_the_hole_e": [-0.72, -0.02], "species'_gain_of_bader_electrons_with_the_hole": 0.18, "correction_for_the_hole's_images_already_included_eV": 2.67}}, {"line": "F 1s", "atom": "F3", "which_is": "F in WF6, bonded to W", "atoms_like_it_with_itself": 4, "bond_lengths_ang": {"W": [1.89]}, "height_over_the_clean_face's_outermost_heavy_atom_ang": -0.1, "binding_energy_eV": {"r²SCAN": 689.91, "HSE06": 689.96, "PBEsol": 689.81}, "shifts": [{"from": "free WF6's F bonded to W", "eV": {"r²SCAN": -3.49, "HSE06": -3.49, "PBEsol": -3.53}, "initial-state_part_in_r²SCAN_eV": -2.26, "final-state_part_in_r²SCAN_eV": -1.23}], "in_r²SCAN": {"bader_charge_without_and_with_the_hole_e": [-0.64, 0.04], "species'_gain_of_bader_electrons_with_the_hole": 0.26, "correction_for_the_hole's_images_already_included_eV": 2.87}}, {"line": "Hf 4f7/2", "atom": "Hf4", "which_is": "surface Hf bonded to 5 O, and to 2 F of the species", "atoms_like_it_with_itself": 1, "bond_lengths_ang": {"O": [2.04, 2.05, 2.13, 2.19, 2.19], "species F": [2.14, 2.17]}, "height_over_the_clean_face's_outermost_heavy_atom_ang": -3.1, "binding_energy_eV": {"r²SCAN": 21.27, "HSE06": 21.3, "PBEsol": 20.87}, "shifts": [{"from": "the substrate's own line", "eV": {"r²SCAN": 0.74, "HSE06": 0.8, "PBEsol": 0.68}, "initial-state_part_in_r²SCAN_eV": 0.59, "final-state_part_in_r²SCAN_eV": 0.15}], "in_r²SCAN": {"bader_charge_without_and_with_the_hole_e": [2.7, 2.87], "correction_for_the_hole's_images_already_included_eV": 2.46}}, {"line": "O 1s", "atom": "O5", "which_is": "surface O bonded to Hf, and to W of the species", "atoms_like_it_with_itself": 1, "bond_lengths_ang": {"Hf": [2.17], "species W": [1.77]}, "height_over_the_clean_face's_outermost_heavy_atom_ang": -0.2, "binding_energy_eV": {"r²SCAN": 536.4, "HSE06": 536.52, "PBEsol": 536.39}, "shifts": [{"from": "the substrate's own line", "eV": {"r²SCAN": 2.05, "HSE06": 2.17, "PBEsol": 1.88}, "initial-state_part_in_r²SCAN_eV": 1.76, "final-state_part_in_r²SCAN_eV": 0.29}], "in_r²SCAN": {"bader_charge_without_and_with_the_hole_e": [-1.03, -0.66], "correction_for_the_hole's_images_already_included_eV": 2.87}}, {"line": "O 1s", "atom": "O6", "which_is": "surface O bonded to 2 H and Hf", "atoms_like_it_with_itself": 1, "bond_lengths_ang": {"H": [0.97, 0.97], "Hf": [2.42]}, "height_over_the_clean_face's_outermost_heavy_atom_ang": 0.7, "binding_energy_eV": {"r²SCAN": 539.56, "HSE06": 539.61, "PBEsol": 539.39}, "shifts": [{"from": "the substrate's own line", "eV": {"r²SCAN": 5.21, "HSE06": 5.26, "PBEsol": 4.88}, "initial-state_part_in_r²SCAN_eV": 2.84, "final-state_part_in_r²SCAN_eV": 2.37}], "in_r²SCAN": {"bader_charge_without_and_with_the_hole_e": [-1.29, -0.82], "correction_for_the_hole's_images_already_included_eV": 2.98}}, {"line": "O 1s", "atom": "O7", "which_is": "surface O bonded to 3 Hf", "atoms_like_it_with_itself": 1, "bond_lengths_ang": {"Hf": [2.01, 2.07, 2.26]}, "height_over_the_clean_face's_outermost_heavy_atom_ang": -3.7, "binding_energy_eV": {"r²SCAN": 534.34, "HSE06": 534.34, "PBEsol": 534.49}, "shifts": [{"from": "the substrate's own line", "eV": {"r²SCAN": -0.01, "HSE06": -0.01, "PBEsol": -0.03}, "initial-state_part_in_r²SCAN_eV": -0.05, "final-state_part_in_r²SCAN_eV": 0.04}], "in_r²SCAN": {"bader_charge_without_and_with_the_hole_e": [-1.3, -0.79], "correction_for_the_hole's_images_already_included_eV": 2.42}}], "agreement_of_the_functionals": {"shifts_whose_sign_they_agree_on": 6, "shifts_whose_sign_they_disagree_on": 0, "other_shifts_within_0.1_eV_of_zero_in_one_or_more": 1, "their_mean_span": "0.14 eV, or 5% of the shifts' mean size"}, "clean_face's_top_atoms'_binding_energies_in_r²SCAN_eV": ["O bonded to H and 2 Hf, 2.6 Å deep: 535.39", "O bonded to H and 2 Hf, 1.3 Å deep: 536.52", "Hf bonded to 6 O, 3.3 Å deep: 20.79", "O bonded to H and Hf, 1.5 Å deep: 535.20", "Hf bonded to 7 O, 3.3 Å deep: 20.74", "O bonded to 3 Hf, 3.4 Å deep: 534.43", "O bonded to 4 Hf, 3.5 Å deep: 533.94", "O bonded to 4 Hf, 3.2 Å deep: 534.44"], "structure": {"about": "In Å, with z along the outward normal. The atoms with lines are numbered, and the rest of the species and the slab's nearest atoms follow.", "cell_ang": [[11.045, 0.0, 0.0], [-0.301, 10.819, 0.0], [0.0, 0.0, 25.0]], "atoms": ["W1 0.00 0.00 0.00", "F2 -0.26 0.36 -2.07", "F3 1.28 1.35 -0.33", "Hf4 1.03 -0.84 -3.28", "O5 -1.12 -1.33 -0.34", "O6 -2.81 -3.08 0.56", "O7 -2.58 -4.71 -3.93", "F 1.22 -0.79 1.16", "F 1.31 -1.10 -1.14", "F -1.25 1.42 -0.24", "F -0.71 0.33 1.70", "H -2.41 -2.43 1.15", "H -2.26 -3.88 0.64", "H -0.20 -8.10 -1.39", "Hf -1.63 -6.01 -2.72", "O 0.37 -0.65 -5.20", "O 3.07 -0.66 -3.11", "Hf -4.56 -4.19 -3.60", "O -0.59 -2.14 -2.82", "Hf -2.26 -2.53 -1.73", "O 1.86 -2.79 -3.85", "O 1.50 1.24 -3.79", "Hf -2.39 -3.57 -5.87", "H -4.33 -4.09 -0.86", "H -0.70 -2.58 -3.74", "O -3.19 -2.25 -3.46", "O -3.74 -4.17 -1.62", "H -3.46 -0.19 -0.72", "O -4.36 -3.45 -5.52", "O -3.56 -0.86 -1.39", "O -0.63 -3.18 -5.08", "O -1.97 -7.42 -4.13", "O -1.19 -4.40 -1.29", "O 0.06 -5.58 -3.67", "O -2.15 -5.43 -6.61"]}, "run_times": ["the ground state of a slab in VASP, in PBEsol and then r²SCAN and then HSE06, with its answer to a field (112 atoms): 1,200 s on 16 vCPUs (AMD EPYC).", "a core hole of a slab in VASP, in PBEsol and then r²SCAN and then HSE06, 7 runs (112 atoms): 1,329 to 2,624 s each on 16 vCPUs (AMD EPYC, Intel Xeon)."]}